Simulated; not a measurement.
{"formula": "CePt", "space_group": "Cmcm", "property": "orbital make-up of the electronic states", "method": {"name": "r²SCAN, with Löwdin's projections of the states", "program": "our DFT code", "known_error": "In our tests on 61 crystals, our DFT code and VASP agreed within 0.05 eV on a centre and 1 point on a share nine times in ten, but another choice of orbitals often changes a share by 10 to 60% of itself, and typically moves a centre by 0.1 eV, or by 0.3 for an early metal's d and 0.7 for a metal's p."}, "notes": ["Our DFT code projects the states on free atoms' orbitals, made orthogonal by Löwdin's method, and our own script averages over energy, so counts and shares are approximate.", "A shell's centre is the mean energy of the middle 80% of its filled states, over all its element's atoms, and its marks are the means around their 10% and 90% points. Its count includes its share of the bonds, so a formally empty shell has one too.", "Energies are from the Fermi level, and states are counted down to −12 eV, or −17 for Ce 5d. A shell may have gaps between its marks, so its centre is a mean and needn't be a level. Weight in a distant band can pull a mark far out, and the centre too.", "Densities of states are of both spins, and are converged to about 5%, except beside narrow peaks and in dips. Those at the Fermi level are averaged over about 0.1 eV, so beside a steep edge they take in its tail.", "The rest of the states lies in shells that aren't named, such as most elements' outer s, or in no orbital, as between the atoms. Most metals' empty p shells aren't projected on, so their neighbours' counts and shares take in part of that weight.", "The d shell of Ce is wide enough to take in part of the neighbours' states, so its weight in the filled states and at the Fermi level can be too high.", "These states are calculated without spin–orbit coupling, which would split Ce 4f and Pt 5d.", "The remaining notes are on the crystal's structure and ground state.", "One compound that might be among its lowest competing phases, Ce₅Pt₄ (structure by analogy, space group Pnma, with 36 atoms in its primitive cell), went uncalculated, so the energy above the hull may be too low.", "r²SCAN leaves the 4f electron of trivalent Ce at the Fermi level, which can make an insulator a metal. A partly filled 4f shell has several states in r²SCAN, and a calculation can end in one that is up to 0.1 eV per atom above the lowest.", "r²SCAN can give a metal moments that are too large, or that the real one lacks, and can choose the wrong order."], "caution": "The crystal's structure or ground state is in some doubt; see the notes after the results.", "values": {"filled_shells": {"Ce 5d": {"electrons_per_atom": 2.1, "centre_eV": -2.74, "lower_mark_eV": -4.9, "upper_mark_eV": -0.2}, "Ce 4f": {"electrons_per_atom": 1.2, "centre_eV": -0.37, "lower_mark_eV": -2.8, "upper_mark_eV": 0.0}, "Pt 5d": {"electrons_per_atom": 8.9, "centre_eV": -3.5, "lower_mark_eV": -4.5, "upper_mark_eV": -2.5}}, "states_at_the_fermi_level_per_eV_per_atom": 1.84, "mean_states_per_eV_per_atom_in_ranges_from_the_fermi_level": {"−1.5 to 0 eV": 0.66, "−0.3 to 0 eV": 2.06, "0 to 0.3 eV": 1.1, "0 to 1.5 eV": 2.32}, "shares_at_the_fermi_level_percent": {"Ce 4f": 64, "Ce 5d": 23, "Pt 5d": 3, "the rest": 9}, "states_at_the_fermi_level_per_eV_per_atom_of_its_element": {"Ce 5d": 0.86, "Ce 4f": 2.37, "Pt 5d": 0.12}}, "structure": {"cell": {"a": 3.899, "b": 11.183, "c": 4.423}, "sites": [["Ce", "4c", 0, 0.1367, 0.25], ["Pt", "4c", 0, 0.4077, 0.25]], "relaxed_in": "r²SCAN", "starting_structure": "a measured one from the Crystallography Open Database"}, "ground_state": {"method": "r²SCAN", "program": "our DFT code", "energy_above_hull_meV_per_atom": 0, "magnetic_order": "ferromagnetic", "kind_of_order_is_decided_in_this_method": false}, "notes_on_the_results": {"notes": ["Within 1.5 eV of the Fermi level the density of states, per eV and atom and averaged over about 0.1 eV, is highest (7.52) at the upper end of that range. Within 1.5 eV of the Fermi level it is lowest (0.053) at the lower end of that range.", "The remaining notes are on the crystal's structure and ground state.", "Learned potentials relaxed some other structures of this formula and put them higher, and DFT didn't calculate them, so one may still be lower.", "The magnetic order is undecided, since the lowest states are too close to rank with confidence."]}, "run_times": {"this_property": ["Our DFT code, r²SCAN single point with density of states (4 atoms, 2,160 k-points, 8,640-point k-mesh for the density of states, spin-polarised): 3.1 min on 16 vCPUs (Intel Xeon)."]}}